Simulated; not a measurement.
{"fragment": "SiBr4", "formula": "SiBr4", "face": "C54-TiSi₂(131)", "about": "Part of a network of reactions for the thermal atomic layer deposition of TiSi2 on itself. The slab was cut from the crystal at rev-vdW-DF2's lattice (a = 4.805, b = 8.267, c = 8.541 Å), and is 7.5 Å thick, with its lowest 50% of atoms held and Si and Ti outermost. In rev-vdW-DF2 its surface energy is 10% above that of the lowest face that was tried, (111), at chemical potentials midway between those of the film's equilibria with its two neighbouring solids. In rev-vdW-DF2's tests of this slab with Cl, CO and an adatom, a finer k-mesh than the energies' moved an energy of adsorption by up to 0.01 eV (0.8%), a wider cell (where the site was the same) by 0.008 eV (0.5%), and more held layers by 0.01 eV (0.7%), where the percentages are of those energies' mean size. By rev-vdW-DF2's static energies this ending would take up more Si even at the film's Si-poor limit, so a lone fragment here binds to a face that would probably be partly covered. The film is taken to be this form of the crystal, though it may grow in another, or be amorphous.", "method": "Plane-wave PAW DFT. rev-vdW-DF2 made the structures and vibrations, from starts that learned potentials proposed, and r²SCAN+rVV10, optB88-vdW and RPBE are single points on those structures. optB88-vdW is close kin to rev-vdW-DF2, so their agreement shows little, and RPBE has no dispersion, so it binds large fragments too weakly. A star marks what is adsorbed. Each fragment is alone in its cell on a clean face, where a film that grows is crowded and rough. Energies are electronic, with no zero-point energy unless they say so. The slab is Ti24Si48, with its lowest 36 atoms held, in a cell of 1.11 nm² by 27.5 Å, with a dipole correction. Its k-mesh is 2×2 shifted for structures and 3×3 shifted for energies, which are extrapolated from a Gaussian smearing of 0.2 eV. Each energy had a search for lower electronic states. rev-vdW-DF2's also tested for a magnet, and the other methods have spin only where it found one. Free molecules and solids were relaxed in rev-vdW-DF2 too, in cells and meshes of their own, and each method has one cutoff for them and the slab. Atoms count as bonded within 1.22 times the sum of their covalent radii plus 0.1 Å, and hollows of different stacking aren't told apart. Wavenumbers are with the slab held still, so by the reduced mass the stretch of a bond to one of its atoms is too low, by up to about half where that atom is much the lighter.", "search": "The learned potential PET-MAD relaxed 112 starts, which were made by bringing the free molecule down onto the face, so a form that lies behind a barrier isn't among them. It then tried 96 changes to the lowest. Another learned potential relaxed 144 more starts. DFT relaxed 5 of the proposed structures.", "known_errors": ["Against 9 binding energies of H, O and small molecules on Ru, Rh and Ir, derived from measurements, the mean absolute error was 0.33 eV (29% of the mean size) in rev-vdW-DF2, 0.49 (43%) in r²SCAN+rVV10, 0.33 (29%) in optB88-vdW and 0.29 (25%) in RPBE. In rev-vdW-DF2, all of them were too strong. RPBE's error is mostly that of NH₃ and two alkanes, which it binds too weakly or not at all. In rev-vdW-DF2, 7 differences between them of over 0.2 eV (0.61 on average) were 25% off, and 100% had the right sign. So rev-vdW-DF2 missed our pass mark (0.2 eV and 25%, with differences under 50% off and 85% right in sign). Trends between faces are barely tested. No measured case had a halogen, a precursor or a large ligand, or was on Mo or a compound.", "A random 75 early fragments were searched again, about three times as hard and from another seed. In rev-vdW-DF2 that found a state over 0.1 eV lower (3% of a mean formation energy) in 6 of them, by at most 0.8 eV. The larger ones among them had had about 50 to 65 starts on PET-MAD, where later ones have 112."], "first_starts_that_became_something_else_on_PET-MAD": {"SiBr3* + Br*": 29, "SiBr* + 3 Br*": 9}, "adsorption_energy_eV": {"reaction": "SiBr4(g) → SiBr4*", "rev-vdW-DF2": -0.97, "r²SCAN+rVV10": -0.83, "optB88-vdW": -1.05, "RPBE": 0.16, "range": "1.21 eV, 161% of their mean size (0.22 eV without RPBE)", "signs": "differ, but only by RPBE's"}, "formation_energy_eV": {"reaction": "4 HBr(g) + SiH4(g) → SiBr4* + 4 H2(g)", "rev-vdW-DF2": -3.96, "r²SCAN+rVV10": -3.96, "optB88-vdW": -4.14, "RPBE": -2.47, "range": "1.67 eV, 46% of their mean size (0.18 eV without RPBE)", "signs": "agree"}, "desorption": {"about": "Whole, by detailed balance with an ideal gas, assuming that every collision sticks with no barrier, on 15 sites a nm². It may react sooner. The adsorbate's atoms vibrate harmonically on a rigid slab, with imaginary modes and those under 50 cm⁻¹ raised to that, which understates the entropy of what is loosely bound.", "°C": [200, 300, 400], "rev-vdW-DF2_zero_point_change_on_adsorbing_eV": -0.01, "free_energy_of_adsorption_at_10_Pa_eV": {"rev-vdW-DF2": [0.21, 0.44, 0.67], "r²SCAN+rVV10": [0.35, 0.59, 0.81], "optB88-vdW": [0.13, 0.36, 0.59]}, "log10_rate_constant_per_s": {"rev-vdW-DF2": [5.9, 7.5, 8.6], "r²SCAN+rVV10": [7.4, 8.7, 9.7], "optB88-vdW": [5.0, 6.8, 8.0], "range": [2.4, 1.9, 1.7]}, "unbound_at_this_structure_or_too_weakly_bound_for_a_rate_in": ["RPBE"]}, "in_rev-vdW-DF2": {"bonded": "Br to 1 Ti (×2)", "bonds_to_the_slab_Å": {"Br4–Ti(s)": [2.63], "Br5–Ti(s)": [2.75]}, "own_bonds_Å": {"Br1–Si2": 2.25, "Si2–Br3": 2.25, "Si2–Br4": 2.38, "Si2–Br5": 2.42}, "bader_charge_e": -0.42, "bader_charges_e": {"Br1": -0.6, "Si2": 1.84, "Br3": -0.61, "Br4": -0.57, "Br5": -0.49}, "work_function_eV": {"clean": 4.38, "with_it": 4.43}, "d_band_centre_of_the_bonded_atoms_when_clean_eV": 1.09, "largest_move_of_a_slab_atom_Å": 0.18, "wavenumbers_cm-1": "14 19 25 26 44 47 54 74 85 111 120 127 323 389 428", "poses_and_their_eV_above_it_on_the_structures_mesh": [["Br to 1 Ti (×2)", 0.0], ["Br to 1 Ti", 0.05]], "structure_Å": "Br1 0.00 0.00 5.60; Si2 0.82 0.28 3.53; Br3 2.96 0.97 3.66; Br4 -0.44 2.08 2.61; Br5 0.41 -1.68 2.18; Ti(s) -0.39 1.76 0.00; Ti(s) 0.53 -1.25 -0.53"}, "doubts": ["Some of these results are doubtful; see the notes after them."], "notes_on_the_results": {"doubts": ["It has a pose 1.55 eV lower in rev-vdW-DF2 that counts as broken, though its Si–Br distance is only 2.91 Å, so its energy depends on where a bond is taken to end.", "In DFT 3 of its 5 starts didn't stay whole, and the lowest of those became SiBr3* + Br*, so this minimum may be a high and short-lived one, whose energy is no guide to how strongly the face binds it."]}, "run_times": ["a search for a fragment's poses with the learned potential PET-MAD (77 atoms): 611 s on 16 vCPUs (AMD EPYC).", "relaxations with a learned potential, and not DFT (77 atoms): 7 s on one shared H100.", "rev-vdW-DF2 relaxation of a slab, 6 runs (72 to 77 atoms): 31 to 553 s each on 16 vCPUs (AMD EPYC, Intel Xeon).", "rev-vdW-DF2 single point on a slab, with a search for lower electronic states, 4 runs (72 to 77 atoms): 82 to 1,055 s each on 16 vCPUs (AMD EPYC, Intel Xeon).", "r²SCAN+rVV10 single point on a slab, with a search for lower electronic states, 2 runs (72 to 77 atoms): 142 to 293 s each on 16 vCPUs (AMD EPYC, Intel Xeon).", "optB88-vdW single point on a slab, with a search for lower electronic states, 2 runs (72 to 77 atoms): 39 to 96 s each on 16 vCPUs (AMD EPYC, Intel Xeon).", "RPBE single point on a slab, with a search for lower electronic states, 2 runs (72 to 77 atoms): 40 to 62 s each on 16 vCPUs (AMD EPYC, Intel Xeon).", "rev-vdW-DF2 force constants of an adsorbate by finite differences in the DFT code (77 atoms): 322 s on 16 vCPUs (Intel Xeon)."]}